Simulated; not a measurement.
{"formula": "RuS3Cl8", "space_group": "P-1", "property": "effective masses", "method": {"name": "r²SCAN+rVV10 without spin–orbit coupling or phonons, as the bare bands' conductivity masses, averaged over each edge's carriers at 300 K", "program": "The DFT code and BoltzTraP2 26.3.1"}, "notes": ["A carrier's mass is the harmonic mean over directions.", "The distance to the next band is the least at one k-point, among the states within 0.1 eV of the edge.", "A density-of-states mass gives the effective density of states at 300 K, and can lie under the conductivity mass where a band isn't parabolic.", "Values are capped at 50 mₑ. A heavier mass is only rough, and the interpolation's noise can make it far too light.", "Coordinates of k are in the reciprocal axes of the conventional cell.", "The remaining notes are on the crystal's structure and ground state.", "In a crystal of molecules, the gap in r²SCAN+rVV10 was typically 35 to 45% narrower than by G₀W₀ in our tests."], "caution": "Some of these results are doubtful; see the notes after them.", "values": {"electron_mass_mₑ": 3.0, "electron_masses_by_direction_mₑ": {"at 15° from [111]": 1.4, "at 12° from [1−10]": 5.5, "at 14° from [11−1]": 11}, "electron_density_of_states_mass_mₑ": 3.5, "effective_density_of_conduction_states_at_300_K_per_cm3": 1.7e+20, "conduction_bottom_at": "zone-boundary point k = (0.5, −0.5, 0)", "distance_to_the_next_conduction_band_eV": 0.05, "hole_mass_mₑ": 22, "hole_masses_by_direction_mₑ": {"at 9° from c": 10, "at 16° from the normal to the ac plane": 44, "at 8° from the normal to the bc plane": "over 50"}, "hole_density_of_states_mass_mₑ": 16, "effective_density_of_valence_states_at_300_K_per_cm3": 1.6e+21, "valence_top_at": "near k = (0.23, −0.43, 0.58)", "distance_to_the_next_valence_band_eV": 0.02}, "structure": {"cell": {"a": 7.679, "b": 7.937, "c": 10.717, "alpha": 104.33, "beta": 98.06, "gamma": 108.21}, "sites": [["Ru", "2i", 0.1142, 0.1618, 0.17], ["S", "2i", 0.0246, 0.3831, 0.2832], ["S", "2i", 0.3273, 0.3466, 0.0892], ["S", "2i", 0.333, 0.2042, 0.3451], ["Cl", "2i", 0.0361, 0.5785, 0.1864], ["Cl", "2i", 0.1218, 0.8733, 0.0282], ["Cl", "2i", 0.142, 0.0382, 0.7694], ["Cl", "2i", 0.2157, 0.5552, 0.4604], ["Cl", "2i", 0.2253, 0.0876, 0.4832], ["Cl", "2i", 0.4977, 0.0526, 0.2912], ["Cl", "2i", 0.4736, 0.7623, 0.964], ["Cl", "2i", 0.5084, 0.5758, 0.2436]], "relaxed_in": "r²SCAN+rVV10", "starting_structure": "a calculated one from the Materials Project"}, "ground_state": {"method": "r²SCAN+rVV10", "program": "dft", "energy_above_hull_meV_per_atom": 0, "magnetic_order": "none"}, "notes_on_the_results": {"notes": ["Holes, whose edge lies at a point near k = (0.23, −0.43, 0.58): 10.4 mₑ at 9° from c, 43.8 at 16° from the normal to the ac plane and 51 at 8° from the normal to the bc plane, with a harmonic mean of 21.7. Their density-of-states mass, with all bands and valleys, is 16.2 mₑ. At the edge's own wavevector, the next band lies 0.17 eV lower. Among the states within 0.1 eV of the edge, that vertical distance falls to about 0.02 eV.", "HSE06 puts the valence top at zone-boundary point k = (0, 0.5, −0.5), so the holes' masses may differ from these."], "on_the_method": {"known_error": "We have no test on crystals of molecules or on bands as narrow as its holes', whose masses depend strongly on the functional, and whose real carriers often hop as small polarons."}}, "run_times": {"this_property": ["r²SCAN+rVV10 single point with band energies, 6 runs (24 atoms, 18 k-points): from 4 s (bands at 1 k-point) to 1.8 min (bands at 320 k-points) on 16 vCPUs, summing to 5.0 min.", "BoltzTraP2, band interpolation and Boltzmann transport (24 atoms, 9 bands, 572 irreducible k-points): 5 s on 4 vCPUs (AMD EPYC).", "Together these used 80 vCPU-minutes."]}}